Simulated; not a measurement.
{"formula": "SrCa2LaAu4", "space_group": "R-3m", "property": "surface energy and work function", "of": {"face": "(0 0 0 1)", "termination": "half a plane of Sr, with Au at 1.17 Å beneath it as cut"}, "method": {"name": "r²SCAN on a slab", "program": "dft", "known_error": "In our r²SCAN tests, work functions were 0.2 eV too low on average and up to 0.7 (37 faces of 16 crystals), and five elements' mean surface energies within 21% of measurement; compounds' are untested."}, "notes": ["The surface stress is rough: in our test on one face of a metal, it went from 0.8 to 1.9 N/m with the mesh and the thickness.", "The cut leaves half of one plane on each side, and a face that ends in a whole plane can have very different values.", "The cut breaks 16.8 Sr–Au (3.24 to 3.31 Å), 12.6 Sr–Ca (3.68 Å) and 8.4 Ca–Au (3.27 Å) bonds per nm², for the two new faces together.", "The slab is bare and stoichiometric. A learned potential (PET-OMat) chose its cut and starting positions, from which r²SCAN relaxed it. A reconstruction may have been missed, and no other thickness was tried.", "The values leave out spin–orbit coupling."], "structure": {"cell": {"a": 5.237, "c": 25.698}, "sites": [["Sr", "3a", 0, 0, 0], ["Ca", "6c", 0, 0, 0.2515], ["La", "3b", 0, 0, 0.5], ["Au", "6c", 0, 0, 0.1287], ["Au", "6c", 0, 0, 0.3787]], "relaxed_in": "r²SCAN", "starting_structure": "a calculated one from the Alexandria database", "slab": {"atoms": 32, "thickness_A": 17.1, "surface_cell": {"a": 5.24, "b": 9.07, "gamma": 90.0}}}, "values": {"surface_energy_J_per_m2": 0.76, "work_function_eV": 2.54, "tensile_surface_stress_averaged_over_directions_N_per_m": 0.9, "outer_atoms_move_out_from_slab_middle_A": {"Sr": 0.09}}, "ground_state": {"method": "r²SCAN", "program": "dft", "energy_above_hull_meV_per_atom": 38, "magnetic_order": "none"}, "notes_on_the_results": {"notes": ["Another cut of this face gives 0.67 J/m², as the mean of its two sides.", "Another cut of this face gives 0.7 J/m², as the mean of its two sides."]}, "run_times": {"this_property": ["The learned potential PET-OMat, first guess at the structure, which DFT may not use (8 atoms): 7 s on 4 vCPUs (Intel Xeon).", "The learned potential PET-OMat, screening and relaxations of candidate slabs, 3 runs (at most 112 atoms): from 33 s (1 face) to 3.3 min (15 faces) on 16 vCPUs, summing to 4.8 min.", "r²SCAN relaxation in a fixed cell, 7 runs (cell with vacuum): from 35 s (16 atoms, 49 k-points, 4 steps) to 1.8 min (48 atoms, 21 k-points, 6 steps) on 16 vCPUs, summing to 7.4 min.", "r²SCAN single point, 12 runs: from 18 s (8 atoms, 968 k-points) to 2.5 min (16 atoms, 660 k-points) on 16 vCPUs, summing to 13 min.", "Together these used 6.6 vCPU-hours.", "These runs were for 7 cuts of its faces together."]}}